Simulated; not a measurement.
{"property": "binding energies and charge levels of a defect pair", "host": "4H-SiC", "formula": "SiC", "space_group": "P6_3mc", "defect": "Mg on a site of Si next to P on a site of C", "symbol": "Mg_Si–P_C", "method": "The defects' values and the gaps are calculated by DFT, and not measured. The main ones are the hybrid HSE06's, with r²SCAN's beside them where those were obtained. The program is the DFT code, a plane-wave PAW code, at 420 eV, with one mean-value k-point in each supercell. In every functional the cell is held at r²SCAN's lattice, and the host's sites and the distances between them are r²SCAN's. At each charge r²SCAN relaxed many starts in the small cell (sites, bonds made or broken, spins and random moves), and the best of those in the main cell. HSE06 then relaxed the best few at the charges that might be stable, with further starts where a carrier might settle on one atom. In the main cell the lowest states' energies add r²SCAN's change from that k-point to a 2×2×2 mesh. Charged cells have Kumagai and Oba's correction (Phys. Rev. B 89, 195205), by our own code, with the static permittivity. Band edges are the perfect crystal's in the same functional, a hybrid's from a coarse mesh plus r²SCAN's change to a fine one, and they aren't shifted to the measured gap. As a check of the size, r²SCAN's lowest structures were relaxed again in the large cell. There is no spin–orbit coupling, dispersion term or vibrational energy. Each run's spin is collinear and fixed. Open shells with no net spin were tried only on dangling bonds in a covalent crystal, or where some moments had turned over by themselves. Holes on separate anions were mostly tried only with parallel spins, so their net spin is undecided.", "known_error": "Against 60 measured levels of pairs, most of them in Si and none a deep one in an oxide, this method's HSE06 missed by 0.09 eV on average and by at most 0.42, so close levels or spins may be in the wrong order, and 14 of the 60 came out metastable or at or beyond a band's edge. Against 18 measured binding energies HSE06 missed by 0.21 eV on average and by at most 0.74, nearly always binding too strongly. Other functionals' values weren't checked against measurements. Levels in wide-gap oxides and nitrides are probably less sure, since they move with the share of exact exchange. The large cell moved about 95% of r²SCAN's levels and bindings by 0.09 eV or less, though it tends to move a layered host's further. Searching 61 defects again, with three times the random moves, found a lower state in HSE06 for 5 of them, by 0.2 to 0.5 eV, and at 7 of 183 stable charges.", "definitions": "The two parts are nearest neighbours of their kinds of site, and an interstitial lies beside its partner or on an atom beside it. A binding energy is the separate parts' energy less the pair's, so it's positive where they attract. At a fixed charge the parts share it in the cheapest way that their counted states allow, which may leave a hole (h⁺) or an electron (e⁻) to the crystal. At a given Fermi level each has its own stable charge, and electrons come and go at that level. A neutral defect is the lowest of its neutral state and its charged ones with their carriers given to the crystal, at the band's edge or self-trapped. Each charge has the lowest sites, shape and spin that were found for it, so a level may join states on unlike sites. Levels are thermodynamic. Stable charges, structures and unlabelled values are HSE06's. A level at or just beyond an edge is of a localised state, and may lie inside the real gap, above all where HSE06's is too narrow. Another functional's values are for the same charges, from its own valence band, and may lie outside its own gap. They're left out where no such state was obtained in it, or its lowest isn't counted. A state isn't counted if a carrier has over 30% of its weight spread on the far half of the atoms, so shallow, hydrogen-like levels are missing, and such a donor or acceptor shows as charged across the gap. Nor is one in which the host breaks down at an extreme charge, by joining its anions with more holes than the parts bring or by further atoms leaving their sites, though most that have a milder charge's shape do count, as do most pairs with v_O at +2. Such states weren't searched in full. A state's energy is its cell's less the perfect cell's, with its electrons exchanged at the valence band's top and no reservoir for its atoms. Its nearest atoms are in Å from its middle. An atom's moment is the spin in its share of the cell, which can be a neighbour's dangling bond's. A small v is a vacancy.", "notes_with_values_in_HSE06_unless_they_name_another_method": ["Some of these results are doubtful; see the notes after them."], "band_gap_eV": {"HSE06": 3.14, "r2SCAN": 2.6}, "binding_energies": {"at_fixed_charge": [{"reaction": "Mg_Si(+1) + P_C(+1) → Mg_Si–P_C(+2)", "binding_eV": {"HSE06": 0.28, "r2SCAN": 0.23, "r2SCAN_in_the_large_cell": 0.26}}, {"reaction": "Mg_Si(0) + P_C(+1) → Mg_Si–P_C(+1)", "binding_eV": {"HSE06": 0.53, "r2SCAN": 0.48, "r2SCAN_in_the_large_cell": 0.51}}, {"reaction": "Mg_Si(-1) + P_C(+1) → Mg_Si–P_C(0)", "binding_eV": {"HSE06": 0.78, "r2SCAN": 0.75, "r2SCAN_in_the_large_cell": 0.76}}, {"reaction": "Mg_Si(-2) + P_C(+1) → Mg_Si–P_C(-1)", "binding_eV": {"HSE06": 1.07, "r2SCAN": 1.05, "r2SCAN_in_the_large_cell": 1.06}}], "by_fermi_level_in_HSE06": [{"fermi_level": "the valence band's top", "reaction": "Mg_Si(+1) + P_C(+1) → Mg_Si–P_C(+2)", "binding_eV": {"HSE06": 0.28}}, {"fermi_level": "mid-gap", "reaction": "Mg_Si(-2) + P_C(+1) → Mg_Si–P_C(-1)", "binding_eV": {"HSE06": 1.07}}, {"fermi_level": "the conduction band's bottom", "reaction": "Mg_Si(-2) + P_C(+1) → Mg_Si–P_C(-1)", "binding_eV": {"HSE06": 1.07}}], "between_neutral_defects_in_HSE06": {"binding_eV": {"HSE06": 3.23}, "with_their_carriers_in_the_crystal": ["P_C(+1)"]}, "further_apart_in_r2SCAN": {"charge": -1, "about": "Some pairings beyond nearest neighbours, on the nearest pair's kinds of site, each relaxed once at its spin, with no search. A negative energy means that it's bound more strongly.", "pairings": [{"sites_apart_Å": 3.15, "energy_above_the_nearest_pair_eV": {"r2SCAN": -0.11}}, {"sites_apart_Å": 3.61, "energy_above_the_nearest_pair_eV": {"r2SCAN": 0.22}}, {"sites_apart_Å": 4.4, "energy_above_the_nearest_pair_eV": {"r2SCAN": 0.37}}]}}, "stable_charges_in_HSE06": [2, 1, 0, -1], "charge_transition_levels": [{"transition": "(+2/+1)", "above_valence_band_eV": {"HSE06": 0.07, "r2SCAN": -0.23, "r2SCAN_in_the_large_cell": -0.18}, "below_conduction_band_in_HSE06_eV": 3.07}, {"transition": "(+1/0)", "above_valence_band_eV": {"HSE06": 0.44, "r2SCAN": 0.16, "r2SCAN_in_the_large_cell": 0.18}, "below_conduction_band_in_HSE06_eV": 2.7}, {"transition": "(0/-1)", "above_valence_band_eV": {"HSE06": 0.86, "r2SCAN": 0.58, "r2SCAN_in_the_large_cell": 0.55}, "below_conduction_band_in_HSE06_eV": 2.28}], "parts_alone": {"Mg_Si": {"stable_charges_in_HSE06": [1, 0, -1, -2], "charge_transition_levels": [{"transition": "(+1/0)", "above_valence_band_eV": {"HSE06": 0.32, "r2SCAN": 0.02, "r2SCAN_in_the_large_cell": 0.07}, "below_conduction_band_in_HSE06_eV": 2.82}, {"transition": "(0/-1)", "above_valence_band_eV": {"HSE06": 0.69, "r2SCAN": 0.43, "r2SCAN_in_the_large_cell": 0.44}, "below_conduction_band_in_HSE06_eV": 2.45}, {"transition": "(-1/-2)", "above_valence_band_eV": {"HSE06": 1.15, "r2SCAN": 0.88, "r2SCAN_in_the_large_cell": 0.84}, "below_conduction_band_in_HSE06_eV": 1.99}]}, "P_C": {"stable_charges_in_HSE06": [1], "charge_transition_levels": []}}, "states": [{"method": "HSE06, with r²SCAN's change to the finer mesh in its energy", "charge": 3, "stable_for_fermi_levels_eV": null, "net_spin_μB": 0, "structure": "One Mg lies 0.69 Å from a 4-fold site of Si, with 4 C at 2.08 to 2.37 Å, 1 P at 2.38 Å and 3 Si at 2.65 to 2.67 Å. One P lies on a 4-fold site of C, with 3 Si at 2.16 to 2.21 Å and 1 Mg at 2.38 Å. Those two atoms are 2.38 Å apart.", "energy_eV": {"HSE06": -1786.961}, "of_which_Kumagai_Oba_correction_eV": 1.462}, {"method": "HSE06, with r²SCAN's change to the finer mesh in its energy", "charge": 2, "stable_for_fermi_levels_eV": [0.0, 0.07], "net_spin_μB": 3, "structure": "One Mg lies 0.70 Å from a 4-fold site of Si, with 4 C at 2.09 to 2.36 Å, 1 P at 2.39 Å and 3 Si at 2.65 to 2.66 Å. One P lies on a 4-fold site of C, with 3 Si at 2.17 Å and 1 Mg at 2.39 Å. Those two atoms are 2.39 Å apart. Its largest moments, in μB, are 0.56 on C, 0.56 on C, 0.56 on C, 0.22 on P and 0.17 on Mg.", "energy_eV": {"HSE06": -1788.329}, "of_which_Kumagai_Oba_correction_eV": 0.743, "nearest_atoms": ["Mg 0.00 0.00 -1.19", "P 0.00 0.00 1.19", "C -1.81 1.04 -1.20", "C 0.00 -2.09 -1.20", "C 1.82 1.05 -1.20", "Si 0.00 1.98 2.08", "Si 1.72 -0.99 2.08", "Si -1.73 -1.00 2.07", "C 0.00 0.00 -3.55"], "next_state_found": {"method": "HSE06, with r²SCAN's change to the finer mesh in its energy", "higher_by_eV": {"HSE06": 0.04}, "net_spin_μB": 1, "structure": "One Mg lies 0.71 Å from a 4-fold site of Si, with 4 C at 2.09 to 2.36 Å, 1 P at 2.38 Å and 3 Si at 2.65 to 2.66 Å. One P lies on a 4-fold site of C, with 3 Si at 2.17 Å and 1 Mg at 2.38 Å. Those two atoms are 2.38 Å apart. Its largest moments, in μB, are 0.56 on C, -0.56 on C and 0.56 on C. With opposed moments it may be a broken-symmetry stand-in, in which case the true spin state and the gaps to other spins may differ."}}, {"method": "HSE06, with r²SCAN's change to the finer mesh in its energy", "charge": 1, "stable_for_fermi_levels_eV": [0.07, 0.44], "net_spin_μB": 2, "structure": "One Mg lies 0.64 Å from a 4-fold site of Si, with 4 C at 2.02 to 2.44 Å and 1 P at 2.36 Å. One P lies on a 4-fold site of C, with 3 Si at 2.14 to 2.17 Å and 1 Mg at 2.36 Å. Those two atoms are 2.36 Å apart. Its largest moments, in μB, are 0.57 on C, 0.57 on C, 0.14 on P and 0.11 on Mg.", "energy_eV": {"HSE06": -1788.262}, "of_which_Kumagai_Oba_correction_eV": 0.214, "nearest_atoms": ["Mg 0.03 0.02 -1.18", "P -0.03 -0.02 1.18", "C 1.78 1.02 -1.27", "C -1.80 1.04 -1.25", "C 0.00 -2.09 -1.25", "Si -1.73 -1.00 2.05", "Si 0.01 1.98 2.02", "Si 1.72 -0.98 2.02", "C 0.02 0.01 -3.62"], "next_state_found": {"method": "HSE06, with r²SCAN's change to the finer mesh in its energy", "higher_by_eV": {"HSE06": 0.01}, "net_spin_μB": 0, "structure": "One Mg lies 0.63 Å from a 4-fold site of Si, with 4 C at 2.02 to 2.45 Å and 1 P at 2.36 Å. One P lies on a 4-fold site of C, with 3 Si at 2.14 to 2.17 Å and 1 Mg at 2.36 Å. Those two atoms are 2.36 Å apart. Its largest moments, in μB, are 0.56 on C and -0.54 on C. With opposed moments it may be a broken-symmetry stand-in, in which case the true spin state and the gaps to other spins may differ."}}, {"method": "HSE06, with r²SCAN's change to the finer mesh in its energy", "charge": 0, "stable_for_fermi_levels_eV": [0.44, 0.86], "net_spin_μB": 1, "structure": "One Mg lies 0.57 Å from a 4-fold site of Si, with 4 C at 2.03 to 2.53 Å and 1 P at 2.34 Å. One P lies on a 4-fold site of C, with 3 Si at 2.13 to 2.15 Å and 1 Mg at 2.34 Å. Those two atoms are 2.34 Å apart. Its largest moments, in μB, are 0.56 on C.", "energy_eV": {"HSE06": -1787.824}, "of_which_Kumagai_Oba_correction_eV": 0, "nearest_atoms": ["Mg 0.00 0.04 -1.17", "P 0.00 -0.04 1.17", "C 1.77 1.02 -1.33", "C -1.77 1.01 -1.33", "C 0.00 -2.08 -1.32", "Si 1.72 -0.98 2.00", "Si -1.73 -0.99 1.99", "Si 0.00 1.96 1.96", "C 0.00 0.01 -3.69"], "next_state_found": {"method": "HSE06, with r²SCAN's change to the finer mesh in its energy", "higher_by_eV": {"HSE06": 0.23}, "net_spin_μB": 1, "structure": "One Mg lies 0.48 Å from a 4-fold site of Si, with 3 C at 2.02 to 2.11 Å and 1 P at 2.31 Å. One P lies on a 4-fold site of C, with 3 Si at 2.13 to 2.15 Å and 1 Mg at 2.31 Å. Those two atoms are 2.31 Å apart. Its largest moments, in μB, are 0.55 on C."}}, {"method": "HSE06, with r²SCAN's change to the finer mesh in its energy", "charge": -1, "stable_for_fermi_levels_eV": [0.86, 3.14], "net_spin_μB": 0, "structure": "One P lies on a 4-fold site of C, with 3 Si at 2.13 Å and 1 Mg at 2.32 Å. One Mg lies 0.52 Å from a 4-fold site of Si, with 4 C at 2.04 to 2.58 Å and 1 P at 2.32 Å. Those two atoms are 2.32 Å apart.", "energy_eV": {"HSE06": -1786.966}, "of_which_Kumagai_Oba_correction_eV": 0.106, "nearest_atoms": ["P 0.00 0.00 1.16", "Mg 0.00 0.00 -1.16", "C -1.76 1.01 -1.36", "C -0.01 -2.03 -1.36", "C 1.77 1.02 -1.36", "Si 0.00 1.97 1.95", "Si 1.71 -0.99 1.95", "Si -1.72 -0.99 1.94", "C 0.00 0.00 -3.74"], "next_state_found": {"method": "HSE06, with r²SCAN's change to the finer mesh in its energy", "higher_by_eV": {"HSE06": 0.19}, "net_spin_μB": 0, "structure": "One Mg lies 0.42 Å from a 4-fold site of Si, with 3 C at 2.04 to 2.05 Å and 1 P at 2.28 Å. One P lies on a 4-fold site of C, with 3 Si at 2.11 to 2.13 Å and 1 Mg at 2.28 Å. Those two atoms are 2.28 Å apart."}}], "search": {"charges_tried": [-3, -2, -1, 0, 1, 2, 3], "r2SCAN_relaxations_in_the_small_cell": 361, "r2SCAN_relaxations_in_the_main_cell": 26, "HSE06_relaxations": 17}, "host_crystal": {"lattice": "relaxed in r²SCAN", "primitive_cell_Å": ["3.0775 0.0000 0.0000", "-1.5388 2.6652 0.0000", "0.0000 0.0000 10.0765"], "atoms_Å": ["Si 0.0000 0.0000 10.0762", "Si 0.0000 0.0000 5.0380", "Si 0.0000 1.7768 2.5194", "Si 1.5388 0.8884 7.5577", "C 0.0000 0.0000 1.8885", "C 0.0000 0.0000 6.9268", "C 0.0000 1.7768 4.4143", "C 1.5388 0.8884 9.4526"], "static_permittivity_in_r2SCAN_xx_yy_zz": [9.7, 9.7, 10.4], "supercells": {"small": {"atoms": 96, "nearest_image_Å": 10.7}, "main": {"atoms": 160, "nearest_image_Å": 12.3, "matrix": [[0, 4, 0], [2, -1, -1], [-5, -2, 0]], "k_point": [0.188, 0.145, 0.25]}, "large": {"atoms": 320, "nearest_image_Å": 15.9}}}, "notes_on_the_results": {"notes_with_values_in_HSE06_unless_they_name_another_method": ["Mg_Si–P_C(+2) has another spin within 0.1 eV, so its spin is undecided.", "Mg_Si–P_C(+1) has another spin within 0.1 eV, so its spin is undecided."]}, "run_times": ["search of many r²SCAN relaxations, four at a time, in the small cell, 11 runs (96 atoms): 590 to 1,358 s each on 16 vCPUs (AMD EPYC, Intel Xeon).", "r²SCAN relaxation, in the main cell, 30 runs: 28 to 88 s each on 8 vCPUs (AMD EPYC, Intel Xeon).", "HSE06 band edges, in the primitive cell (8 atoms): 8 s on 32 vCPUs (AMD EPYC).", "r²SCAN band edges, in the primitive cell, 2 runs (8 atoms): 6 to 10 s each on 32 vCPUs (AMD EPYC).", "HSE06 relaxation, in the main cell, 18 runs: 5 to 15 s each on one H100.", "r²SCAN single point, in the main cell on 2×2×2 k-points, 32 runs: 24 to 155 s each on 16 vCPUs (AMD EPYC, Intel Xeon).", "r²SCAN single point, in the main cell, 14 runs: 23 to 57 s each on 8 vCPUs (AMD EPYC, Intel Xeon).", "r²SCAN relaxation, in the large cell: 31 s on 32 vCPUs (AMD EPYC).", "r²SCAN relaxation, in the large cell, 4 runs: 5 to 8 s each on one H100."]}